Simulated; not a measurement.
{"formula": "CoAu5Zn6", "space_group": "C2/m", "property": "altermagnetism and spin splitting", "method": {"name": "r²SCAN", "program": "dft", "known_error": "Its classing of a given order agreed with a second analysis for all 137 antiferromagnets in our tests, so it is as sure as the calculated order and structure."}, "notes": ["The values leave out spin–orbit coupling.", "The remaining notes are on the crystal's structure and ground state.", "The crystal's structure is within 0.1 Å of space group Immm.", "r²SCAN puts the magnetic metals Cr, Fe and Co too low in energy beside many of their compounds, so one that has been made can seem unstable, most of all where that element is among its competing phases.", "r²SCAN can give a metal moments that are too large, or that the real one lacks, and can choose the wrong order."], "structure": {"cell": {"a": 13.725, "b": 6.45, "c": 4.306, "beta": 108.08}, "sites": [["Co", "2a", 0, 0, 0], ["Au", "2b", 0, 0.5, 0], ["Au", "4i", 0.1648, 0, 0.6653], ["Au", "4i", 0.3256, 0, 0.3254], ["Zn", "4h", 0, 0.2416, 0.5], ["Zn", "8j", 0.1588, 0.2461, 0.1592]], "relaxed_in": "r²SCAN", "starting_structure": "a calculated one from the Alexandria database"}, "values": {"is_altermagnet": false, "largest_spin_moment_within_a_sphere_μB": 1.77}, "ground_state": {"method": "r²SCAN", "program": "dft", "energy_above_hull_meV_per_atom": 31, "magnetic_order": "antiferromagnetic"}, "notes_on_the_results": {"notes": ["In the calculated order, spins are opposed in all of the Co–Co pairs at 4.31 Å. The real crystal's pattern can be another.", "It isn't an altermagnet, since a translation takes one spin's atoms to the other's, which makes the two spins' bands the same at every k-point. None of the orders that were searched is one."]}}